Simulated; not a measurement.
{"formula": "Fr2Mg2Te3", "space_group": "C2/m", "property": "spin–orbit splittings at the band edges", "method": {"name": "r²SCAN with spin–orbit coupling", "program": "dft", "known_error": "In our tests on 11 semiconductors with no atom heavier than tellurium, r²SCAN's split-off energies were typically 5% under the measured ones (in Carrier and Wei, arXiv:cond-mat/0403409), while its gaps are usually too narrow, and its spin splittings have had only one test against measurement (Sakano et al., arXiv:1205.3005)."}, "notes": ["The bands, and so the gap, were made self-consistent with spin–orbit coupling, with no atom moved.", "The crystal has an inversion, which with time reversal keeps every level twofold, so no band's spins are split.", "Coordinates of k are in the reciprocal axes of the conventional cell.", "The remaining notes are on the crystal's structure and ground state.", "Nearly all the compounds of Fr from which the hull is built are copies of like elements' compounds, so a missing competing phase is likelier than usual.", "The gap in r²SCAN+rVV10 is typically 20 to 30% too narrow, by our tests."], "values": {"r²SCAN_gap_without_the_coupling_eV": 2.03, "r²SCAN_gap_with_the_coupling_eV": 1.95, "valence_top_at": "zone-boundary point k = (1, 0, −0.5)", "conduction_bottom_at": "Γ", "valence_spin_splitting_meV": 0, "valence_spin_splitting_coefficient_α_eV_Å": 0, "conduction_spin_splitting_meV": 0, "conduction_spin_splitting_coefficient_α_eV_Å": 0}, "structure": {"cell": {"a": 15.327, "b": 4.669, "c": 9.595, "beta": 123.26}, "sites": [["Fr", "4i", 0.4317, 0, 0.6471], ["Mg", "4i", 0.195, 0, 0.0653], ["Te", "2a", 0, 0, 0], ["Te", "4i", 0.1891, 0, 0.7627]], "relaxed_in": "r²SCAN+rVV10", "starting_structure": "a guess, made by putting other elements into another crystal's structure, with its cell estimated from like compounds, by learned potentials and a fit to DFT's volumes"}, "ground_state": {"method": "r²SCAN+rVV10", "program": "dft", "energy_above_hull_meV_per_atom": 39, "magnetic_order": "none"}, "notes_on_the_results": {"notes": ["Without the coupling, neither edge is a threefold level that lies clear of the other bands, so no split-off energy is given."]}, "run_times": {"this_property": ["r²SCAN single point, 2 runs (7 atoms): 15 s (40 k-points) and 30 s (135 k-points) on 4 vCPUs (Intel Xeon).", "r²SCAN single point with band energies, 3 runs (7 atoms, 40 k-points): from 12 s (bands at 11 k-points) to 30 s (bands at 86 k-points) on 4 vCPUs (Intel Xeon), summing to 65 s.", "r²SCAN+SOC single point with band energies (7 atoms, 40 k-points, with a search for the band edges over many further k-points): 3.8 min on 16 vCPUs (Intel Xeon).", "Together these used 68 vCPU-minutes."]}}